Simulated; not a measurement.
{"formula": "Ag6PtF12", "space_group": "R-3", "property": "magnetic ground state among collinear orders", "method": {"name": "r²SCAN", "program": "dft", "known_error": "On oxides and halides that come out as metals without a U in our tests, it told rightly whether a magnet has a net moment or is an antiferromagnet in 25 of 44, and gave moments to 32 of 38 that have no magnetic order. Its competing phases and elements may have used one too. Put on one zero, their energies agreed within 0.13 meV per atom in nine of ten, but about one magnetic run in fifty ended in another state."}, "notes": ["The moments are spins alone, and a site's is that within a sphere whose radius is about 0.4 of its atom's shortest bond.", "A label such as F1 counts that element's sites, in the structure's order.", "The values with spin–orbit coupling rest on a further run, with no atom moved and the spins started along c. All the others leave it out.", "Without a U, r²SCAN can turn an insulating oxide or halide with moments into a metal.", "r²SCAN can give a metal moments that are too large, or that the real one lacks, and can choose the wrong order."], "caution": "Some of these results are doubtful; see the notes after them.", "values": {"magnetic_order": "ferromagnetic", "kind_of_order_is_decided_in_this_method": true, "net_moment_μB_per_formula_unit": 2.0, "magnetisation_T": 0.082, "site_moments_μB": {"Ag": 0.21, "F1": 0.09}, "spin_polarisation_at_fermi_level_percent": -100, "whole_band_gap_of_the_insulating_spin_eV": 2.09, "with_spin_orbit": {"sizes_of_spin_moments_μB": {"Ag": 0.21}, "net_spin_moment_μB_per_formula_unit": 1.95}, "without_it_on_the_same_k_points": {"sizes_of_spin_moments_μB": {"Ag": 0.21}, "net_spin_moment_μB_per_formula_unit": 2.0}, "list_of_orders": [{"order": "parallel spins", "energy_meV_per_magnetic_atom": 0}, {"order": "spins opposed in none of the Ag–Ag pairs at 3.63 Å and all at 3.70 Å", "energy_meV_per_magnetic_atom": 5.5}, {"order": "spins opposed in 2/3 of the Ag–Ag pairs at 3.63 Å and 1/3 at 3.70 Å", "energy_meV_per_magnetic_atom": 6.0}, {"order": "no moments", "energy_meV_per_magnetic_atom": 23}]}, "structure": {"cell": {"a": 10.058, "c": 9.688}, "sites": [["Ag", "18f", 0.0394, 0.2494, 0.6482], ["Pt", "3a", 0, 0, 0], ["F", "18f", 0.0198, 0.229, 0.3965], ["F", "18f", 0.0599, 0.1839, 0.8898]], "relaxed_in": "r²SCAN", "starting_structure": "a calculated one from the Alexandria database"}, "ground_state": {"method": "r²SCAN", "program": "dft", "energy_above_hull_meV_per_atom": 0}, "notes_on_the_results": {"notes": ["By their coarse meshes of k-points, the list's energies can be several meV off.", "The polarisation is averaged over about 0.1 eV, and is negative since it favours the minority spin.", "This is the lowest state found from nine collinear starts. The list's distances and energies, per Ag, are from rougher runs with fewer k-points, on the structure relaxed from parallel spins. With the full k-points, and relaxed only where that promised a gain, the best other state lies 5.5 meV per Ag higher.", "The ground state's Fermi level lies about 0.3 eV below a gap of about 1.5 eV, with 2 holes between them for every 19 atoms. It is a half-metal, with its gap in the majority spin."]}}